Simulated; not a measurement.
{"formula": "RbK2CdBr5", "space_group": "I4/mcm", "property": "band gap", "method": {"name": "HSE06, without phonons or spin–orbit coupling, but for the values that name the coupling", "program": "dft", "known_error": "In our tests on 31 oxides and halides of Zn, Cd, Ga, In, Ge, Sn or Sb, HSE06's gap was nearly always narrower than the measured one, by 0.55 eV on average."}, "notes": ["Coordinates of k are in the reciprocal axes of the conventional cell."], "values": {"band_gap_eV": 3.99, "gap_type": "indirect", "valence_top_at": "zone-boundary point k = (0, 0, 1)", "conduction_bottom_at": "Γ", "least_direct_gap_eV": 4.1, "least_direct_gap_at": "Γ", "band_gap_with_spin_orbit_eV": 3.94}, "structure": {"cell": {"a": 8.773, "c": 15.436}, "sites": [["Rb", "4a", 0, 0, 0.25], ["K", "8h", 0.1528, 0.6528, 0], ["Cd", "4b", 0, 0.5, 0.25], ["Br", "4c", 0, 0, 0], ["Br", "16l", 0.1598, 0.6598, 0.357]], "relaxed_in": "r²SCAN+rVV10", "starting_structure": "a calculated one from the Alexandria database"}, "ground_state": {"method": "r²SCAN+rVV10", "program": "dft", "energy_above_hull_meV_per_atom": 32, "band_gap_eV": 3.31, "magnetic_order": "none"}, "notes_on_the_results": {"notes": ["The gap with spin–orbit coupling is HSE06's, less the 0.05 eV that the coupling takes from the gap in r²SCAN on this structure."]}, "run_times": {"this_property": ["HSE06 single point with band energies (18 atoms, 16 k-points, bands at 2 k-points): 28 s on 16 vCPUs (Intel Xeon).", "r²SCAN single point, 2 runs (18 atoms): 9 s (16 k-points) and 19 s (75 k-points) on 4 vCPUs (Intel Xeon).", "r²SCAN single point with band energies (18 atoms, 16 k-points, bands at 38 k-points): 10 s on 16 vCPUs (Intel Xeon).", "r²SCAN single point with band energies, 2 runs (18 atoms, 16 k-points): 14 s (bands at 6 k-points) and 18 s (bands at 12 k-points) on 4 vCPUs (Intel Xeon).", "r²SCAN+SOC single point with band energies (18 atoms, 16 k-points, with a search for the band edges over many further k-points): 39 s on 16 vCPUs (Intel Xeon).", "Together these used 25 vCPU-minutes.", "Of these, the runs added for a study of the band edges with spin–orbit coupling (methods run: r²SCAN, r²SCAN+SOC) used 17 vCPU-minutes.", "A calculation may also rest on runs that weren't added for it."]}}